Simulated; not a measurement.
{"formula": "CaSnO3", "space_group": "R-3", "property": "point defect", "of": {"defect": "Ca vacancy"}, "method": {"name": "r²SCAN supercell at one k-point, searched from several starting structures in PBEsol, corrected for its size, and set against HSE06's band edges", "program": "VASP 6.6.1, with our DFT code for the band edges and the permittivity, and pydefect 0.10.1 for the correction", "known_error": "This sort of defect wasn't checked systematically, but donors' levels deeper than 0.1 eV were 0.4 eV from measured ones on average, and anion vacancies' 0.6 eV, and localised holes were up to 0.8 eV too deep; formation energies were 0.5 eV off for Schottky and Frenkel pairs, nearly all in halides, and a like calculation of neutral oxygen vacancies was 0.8 eV off."}, "notes": ["At a charge of 0 or above, the vacancy's holes can bond the anions around it in many ways. So further starting structures brought those anions together, or moved one towards the empty site. The most promising new structures, if any, were also relaxed in r²SCAN, and count where it finds them clearly lower. A still lower one isn't ruled out.", "The remaining notes are on the crystal's structure and ground state.", "A real form can lie above another if it is made at high pressure or temperature. DFT can also misrank two forms, as r²SCAN puts rutile above anatase, and hcp Co above bcc.", "The gap in r²SCAN is typically 20 to 30% too narrow, by our tests."], "caution": "Some of these results are doubtful; see the notes after them.", "values": {"host_band_gap_eV": 4.79, "stable_charges": null, "transition_levels": [{"charges": "+2/+1", "above_valence_band_eV": 0.85, "below_conduction_band_eV": 3.94}, {"charges": "+1/0", "above_valence_band_eV": null, "below_conduction_band_eV": null}, {"charges": "0/-1", "above_valence_band_eV": null, "below_conduction_band_eV": null}, {"charges": "-1/-2", "above_valence_band_eV": 1.86, "below_conduction_band_eV": 2.93, "kind": "hole localised at the defect"}], "formation_energy_with_fermi_level_at_valence_band_top_eV": {"+2": 2.3, "+1": 3.15, "0": null, "-1": 5.55, "-2": 7.41}, "formation_energy_with_fermi_level_in_mid_gap_eV": 2.62, "growth_for_these_energies": {"favours_the_defect": "most", "chemical_potentials_from_elements_at_0_K_eV": {"Ca": -5.73}, "in_equilibrium_with": ["O₂ gas at 1000 K and 1 bar", "solid SnO₂ from the Materials Project"]}, "opposite_growth": {"chemical_potentials_from_elements_at_0_K_eV": {"Ca": -3.82}, "in_equilibrium_with": ["elemental Sn", "solid Ca₂SnO₄ from the Materials Project"], "adds_to_formation_energy_eV": 1.91}, "unpaired_electrons": {"+2": 2, "+1": 1, "0": 0, "-1": 1, "-2": 0}, "capture_of_a_carrier": {"charge_before": -1, "captures": "electron", "zero_phonon_line_eV": 2.93, "relaxation_energy_eV": 1.15, "mean_phonon_energy_meV": 52, "huang_rhys_factor": 21.9, "classical_barrier_to_nonradiative_capture_eV": 0.69, "emission_peak_if_radiative_eV": 1.78, "emission_width_at_300_K_eV": 0.66}}, "structure": {"cell": {"a": 5.502, "c": 15.3}, "sites": [["Ca", "6c", 0, 0, 0.1376], ["Sn", "6c", 0, 0, 0.3456], ["O", "18f", 0.0195, 0.3885, 0.924]], "relaxed_in": "r²SCAN", "starting_structure": "a measured one from the Crystallography Open Database"}, "ground_state": {"method": "r²SCAN", "program": "our DFT code", "energy_above_hull_meV_per_atom": 13, "magnetic_order": "none"}, "notes_on_the_results": {"notes": ["Charges from +4 to −2 were calculated, in a supercell of 60 atoms whose images lie 9.8 Å apart. There, at one mean-value k-point, away from Γ, VASP relaxed 54 defect structures with PBEsol, and then, with r²SCAN, the best at each charge that the defect held. A relaxation stops, often at its first step in the second functional, once it is predicted to gain under 4 meV more in the first or 8 meV in the second, and that gain is counted. One that runs out of steps may have up to 50 meV left. The size correction (after Kumagai and Oba) uses a static permittivity of 10.1.", "Aligned by the mean electrostatic potential, HSE06's valence-band top lies 0.77 eV below r²SCAN's, and its conduction-band bottom 0.23 eV above r²SCAN's, whose gap is 3.80 eV with the supercell's settings. These values leave out spin–orbit coupling, which hardly changes the ground state's gap. Unless it is said below, a deep level stays put while those edges move, so its depth changes by that edge's shift.", "The charges' crossing (+1/−2) lies 1.42 eV above the valence-band top. At the level (−1/−2) the hole is localised on a single O (one with 1 Ca and 2 Sn neighbours). Its energy is taken from the orbital that it empties, in the distorted cell with that orbital filled, since r²SCAN would spread it out, and moves with the valence-band top from r²SCAN to HSE06.", "At a charge of −2, its 6 nearest O (at first 2.29 to 2.46 Å away) move about 0.15 Å outwards. At a charge of +1, with one unpaired electron and 89% of the atoms' spin on two O, one O atom nearby moves 1.1 Å, and then has 1 O at 1.34 Å, while one other O atom moves 1.0 Å. At a charge of +2, with two unpaired electrons and 84% of the atoms' spin on two O, one O atom nearby moves 1.8 Å towards the site, and then has 1 O at 1.24 Å. At a charge of −1 the defect has the localised hole. 80% of its orbital is on one O. The O's 2 bonds to Sn, of 2.00 to 2.07 Å, lengthen by between 0.10 and 0.14 Å, and its bond to Ca, of 2.28 Å, lengthens by 0.10 Å.", "At a charge of −1 the defect can capture an electron from the conduction-band bottom, which frees 2.93 eV. The atoms then move, by 2.3 amu^½ Å in mass-weighted distance, and give 1.15 eV to phonons, so the emission peaks at 1.78 eV. Of that relaxation, 0.40 eV is the correction for the cell's size, mostly for the ions' polarisation beyond it. The motion and its forces are only those within the cell. By the forces that set off that motion, the phonons' mean energy is 52 meV, and so the Huang–Rhys factor is 22. That makes the band 0.58 eV wide at half its height in the cold, and 0.66 eV at 300 K. The two states' parabolas cross 0.69 eV up, which is the classical barrier to capture without light. Any error in HSE06's gap passes into these energies. Stiff modes rule the phonons' mean energy, so the Huang–Rhys factor is a lower bound. In our tests in GaN, this method's emission peaks were 0.15 to 0.9 eV too low.", "These further numbers aren't settled. A state at a charge of +3 isn't counted, since this method can't put a further, loosely held hole on the same footing as the trapped first one. If it is counted, then by r²SCAN's own states, at +4, +3, +2, +1, 0, −1 and −2, without the trapped one, (+3/+2) lies 0.75 eV above the valence-band top.", "The closed shell at a charge of 0 came out unstable beside a stable open one, from whose structure it wasn't started. So a lower form or spin of it may have been missed, and its energy and levels aren't settled. With the Fermi level at the valence-band top, Sn on Ca's site and a distant vacancy of Sn together cost 2.1 eV less, so there this vacancy may turn into such a pair. By this method a hole also traps itself in the perfect crystal, by 0.66 eV, so no more than the rest of its depth binds it to the defect.", "These numbers aren't settled, and are only for information. The charges that came out stable are +2, +1, −1 and −2. With the Fermi level at the valence-band top, the formation energy came out at 4.70 eV at a charge of 0. Counted from the valence-band top, the runs put the level (+1/−1) at 1.20 eV.", "O₂ is taken as no richer than at 1000 K and 1 bar, and all else is at 0 K. With the Fermi level less than 1.09 eV below the conduction-band bottom its energy is below zero, so it would form until it had pushed the Fermi level back.", "Its structure at a charge of 0 isn't described here, and may differ by bonds that are broken or made. Each charge's spin was chosen at a k-point that splits degenerate levels, and in PBEsol unless another came close there, so a higher one may be the true one. Only the nearest neighbours are listed, so longer bonds may be left out. HSE06 often makes so wide a gap too narrow, by a few tenths of an eV or, in the widest, by over 2 eV, so levels may lie further from one edge or both than is given, and one just inside the true gap may be missed. The edges' error also passes into the formation energies of charged states, and of those with a shallow or localised carrier.", "The remaining notes are on the crystal's structure and ground state.", "The crystal lies 13 meV per atom above another structure of this formula, a measured one (COD 9015404) in space group Pnma."]}, "run_times": {"this_property": ["Our DFT code, HSE06 single point with band energies (10 atoms, 50 k-points, bands at 2 k-points): 24 s on 16 vCPUs (AMD EPYC).", "Our DFT code, r²SCAN single point with band energies (10 atoms, 196 k-points, bands at 4 k-points): 8 s on 4 vCPUs (AMD EPYC).", "Our DFT code, r²SCAN DFPT Γ-point phonons, permittivity and Born charges with their ground state (10 atoms, 4×4×4 k-mesh, further k-points of its own for the field's response): 13 s on 16 vCPUs (AMD EPYC).", "pydefect, finite-size charge corrections, 62 runs: 1 to 4 s each on 4 vCPUs (AMD EPYC), summing to 2.5 min.", "Its runs, timed or not, include those on the perfect crystal, and any on an element, but not those behind its hull of competing phases."]}}